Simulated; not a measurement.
{"material": "perovskite BaTiO₃ with 2 K for Ba and 2 Ta for Ti in 8 formula units, with its cations in a quasi-random order, stress-free", "wanted": "its permittivity, soft modes and gap, as a capacitor's dielectric", "series": ["perovskite ATiO₃ with 2 K for A and 2 Ta for Ti in 8 formula units, with its cations in a quasi-random order, stress-free: A changes", "perovskite BaTiO₃ with n times 1 K for Ba and 1 Ta for Ti, with its cations in a quasi-random order, stress-free: the share changes", "perovskite BaTiO₃ with 2 M for Ba and 2 Ta for Ti in 8 formula units, with its cations in a quasi-random order, stress-free: M changes", "perovskite BaTiO₃ with 2 K for Ba and 2 M for Ti in 8 formula units, with its cations in a quasi-random order, stress-free: M changes", "perovskite BaTiO₃ with 2 K for Ba in 8 formula units, made neutral, with its cations in a quasi-random order, stress-free: what makes it neutral changes"], "method": "Plane-wave PAW DFT in VASP 6.6.1 (a patched build, r10), at 0 K and without spin, in a neutral periodic cell, Ba₆K₂Ti₆Ta₂O₂₄. It has a cutoff of 600 eV, mostly the GW potentials, a correction for Pulay stress, and 8 k-points, moved a quarter of a step off Γ. Its cations' order is the one in that cell whose pair correlations are nearest to a random alloy's. The learned potential PET-MAD searched for distortions from 34 shaken starts, and PBEsol relaxed its lowest 3 minima and went on from the lowest. As the cell repeats, its added K and Ta atoms form endless rows of sites under 4 Å apart. Each functional relaxed the atoms and the lattice itself, and went on downhill wherever a vibration at Γ was unstable, alone or with a strain, whose stiffness was taken from the learned potential. So only distortions with this cell's period were tried. Force constants are by central differences: along all 117 directions in PBEsol, and along the soft and polar ones (11 in r²SCAN+rVV10 and 13 in the LDA) in the others, with PBEsol's between the rest. Optical permittivities and Born charges are by perturbation theory, which VASP doesn't have for meta-GGAs. So each permittivity that is labelled r²SCAN+rVV10 has that functional's structure and forces, but PBEsol's optical part and Born charges on that structure. For fields of 1 MV/cm, the atoms are relaxed at fixed strain under the field's forces on their zero-field Born charges, with the symmetry that the field leaves. Gaps are on a finer mesh through Γ. A hybrid's is for the r²SCAN+rVV10 structure, as PBEsol's gap there plus the hybrid's change from it on a coarse mesh. The dielectric-dependent hybrid is PBE0 with its share of exact exchange set to 1 over PBEsol's mean optical permittivity there.", "definitions": "Permittivities are relative and at fixed strain, for one domain with classical ions at 0 K, and have no part from moving walls, hopping defects or carriers. a, b and c are the conventional axes of the ideal perovskite structure, as this cell deforms them. Where it shears them, values along a, b and c are along the three perpendicular directions that lie nearest to them. A mean is a third of the trace. A numerical range is for every force constant being 0.1 eV/Å² stiffer or softer, and a permittivity is given as over a value where a direction that carries a dipole is too flat to resolve. The permittivity between two fields is the change in electric displacement over the change in field, each applied to the relaxed cell. An axis's soft mode is the lowest transverse vibration that gives at least a tenth of the ions' permittivity along it, or else the one that gives most. Where several give about a tenth, a slight change in the forces can change which that is. A negative frequency is an imaginary one. A polar distortion is one that allows a polarisation which the ions on their ideal sites wouldn't, and may be only a dopant's off-centring. Shifts are from the nearest ideal sites, less the anions' mean shift. Their polarisation has no part from the electrons, and includes that of the atoms that move around a dopant or vacancy, which isn't ferroelectricity. Space groups hold within 0.012 Å, and coordinations are Hoppe's effective ones. A cell's framework is the bonds of the cations on Ti's sites, up to 1.3 times each one's mean length. The cell counts as its phase while it keeps most of the ideal framework's bonds, gains few others, and keeps roughly its shape, so it may be tilted, distorted, or rebuilt around a dopant.", "known_errors": ["Against measurements, where the first method is judged by marks that were set beforehand. In these checks alone, a cell with any polar distortion counts as having a 1/ε of 0, since none of the measured crystals is ferroelectric.", "1/ε of titanates and KTaO₃ at room temperature, in r²SCAN+rVV10, PBEsol and the LDA: 5 values are off by a mean 46%, 61% and 32%, or with signs −43%, −61% and −12% (mark 20%). That misses. Scored again afterwards, with each polar cell's own permittivity: 5 values are off by a mean 36%, 42% and 32%, or with signs −33%, −41% and −12%.", "1/ε of rutile, titanates and BaZrO₃ under 50 K, in r²SCAN+rVV10, PBEsol and the LDA: 6 values are off by a mean 32%, 49% and 31%, or with signs −27%, −49% and −2.7% (mark 20%). That misses.", "1/ε between undoped oxides or their axes, in r²SCAN+rVV10, PBEsol and the LDA: 20 changes are off by 23%, 24% and 26% of their mean size (mark 50%); the sign is right in 20, 20 and 20 of 20 (mark 80%). That passes. Scored again afterwards, with each polar cell's own permittivity: 20 changes are off by 24%, 26% and 26% of their mean size; the sign is right in 20, 19 and 20 of 20.", "1/ε with doping or alloying, in rutile, perovskites and MgO, where Al in rutile has only a sign, in r²SCAN+rVV10, PBEsol and the LDA: 7 changes are off by 132%, 122% and 136% of their mean size (mark 50%); the sign is right in 8, 5 and 7 of 10 (mark 80%). That misses. Scored again afterwards, with each polar cell's own permittivity: 7 changes are off by 62%, 72% and 63% of their mean size; the sign is right in 8, 6 and 7 of 10.", "Whether a crystal, alloy or strained film is ferroelectric when cold, in r²SCAN+rVV10, PBEsol and the LDA: it's right in 17, 15 and 17 of 19 (mark 80%). That passes.", "SrTiO₃'s permittivity between ±1 MV/cm at room temperature, from a fit that is probably extrapolated, and which of two directions in rutile a field lowers more, in r²SCAN+rVV10, PBEsol and the LDA: 1 value is off by 39%, 54% and 17%, or with signs 39%, 54% and 17% (mark 30%); the sign is right in 1, 1 and 1 of 1 (mark 100%). That misses.", "Undoped oxides' soft modes at room temperature, in r²SCAN+rVV10, PBEsol and the LDA: 11 values are off by a mean 17%, 27% and 15%, or with signs −14%, −27% and −9% (mark 15%). That misses.", "Undoped oxides' lattice constants at room temperature, in r²SCAN+rVV10, PBEsol and the LDA: 12 values are off by a mean 0.2%, 0.3% and 1.2%, or with signs −0.2%, −0.3% and −1.2% (mark 0.5%). That passes.", "Undoped oxides' optical permittivity, which for the first method is PBEsol's on its structure, in r²SCAN+rVV10, PBEsol and the LDA: 7 values are off by a mean 15%, 16% and 15%, or with signs 15%, 16% and 15% (mark 10%). That misses.", "Undoped oxides' gaps, mostly optical ones, in HSE06, the dielectric-dependent hybrid, r²SCAN+rVV10, PBEsol and the LDA: 18 values are off by a mean 8%, 6%, 29%, 42% and 40%, or with signs −2.6%, 3.0%, −29%, −42% and −40% (mark 10%); 11 changes are off by 38%, 20%, 38%, 48% and 43% of their mean size (mark 50%); the sign is right in 10, 11, 10, 9 and 10 of 11 (mark 80%). That passes.", "A ferroelectric cell's permittivity is that of one frozen domain. So a dopant or strain that makes it more polar can lower it here, and yet raise it at room temperature, by bringing the Curie point nearer. No such permittivity has a check against measurements.", "A finer k-mesh moved a soft mode's force constant by up to 0.1 eV/Å² in rutile, anatase and SrTiO₃, which is about 3% of a permittivity of 100, and 30% of one of 1,000. Equivalent axes can differ by as much. Four cases were repeated whole on finer meshes, which moved their gaps by under 1%.", "In the first 63 repeats in Quantum ESPRESSO, with other potentials, PBEsol's 1/ε differed by a median 3%. Soft crystals differed more: KTaO₃'s permittivity was about 330 here and 2,500 there, and BaO's 109 and 75.", "A doped cell is one arrangement, and not an average over them. So the arrangement, and the cell's shape, can decide the sign of a change, and of a trend with the share.", "The learned potential slightly favours polar forms. Of the first 135 cells that were searched again from another seed, two ended lower, by 1 and 4 meV per formula unit. "], "doubts": ["Some of these results are doubtful; see the notes after them."], "static_permittivity_along_a_b_c": {"r²SCAN+rVV10": [38.3, 70.8, 70.8], "PBEsol": [39.3, 74.5, 74.5], "LDA": [43.9, 74.6, 74.6]}, "mean_static_permittivity": {"r²SCAN+rVV10": 59.9, "PBEsol": 62.7, "LDA": 64.4}, "principal_static_permittivities": {"r²SCAN+rVV10": [36.1, 63.0, 80.7], "PBEsol": [37.3, 66.0, 84.9], "LDA": [40.3, 66.0, 86.8]}, "optical_permittivity_along_a_b_c": {"PBEsol on the r²SCAN+rVV10 structure": [5.54, 5.77, 5.77], "PBEsol": [5.56, 5.8, 5.8], "LDA": [5.75, 5.96, 5.96]}, "along c (the most polarisable axis in PBEsol)": {"static_permittivity's_numerical_range": {"r²SCAN+rVV10": [68.7, 73.0], "PBEsol": [72.2, 76.9], "LDA": [72.6, 76.7]}, "permittivity_between_fields_of_±1_MV_per_cm": {"r²SCAN+rVV10": 70.4, "PBEsol": 74.4, "LDA": 179}, "polarisation_gained_in_each_field_uC_per_cm2": {"r²SCAN+rVV10": [7.01, 5.28], "PBEsol": [7.42, 5.59], "LDA": [25.92, 5.62]}, "energy_stored_in_each_field_J_per_cm3": {"r²SCAN+rVV10": [3.62, 2.49], "PBEsol": [3.83, 2.65], "LDA": [9.24, 2.67]}}, "soft_mode_along_a_b_c_per_cm": {"r²SCAN+rVV10": [98, 162, 162], "PBEsol": [165, 153, 153], "LDA": [169, 160, 160]}, "its_share_of_the_ions'_permittivity": {"r²SCAN+rVV10": [0.13, 0.12, 0.12], "PBEsol": [0.36, 0.16, 0.16], "LDA": [0.46, 0.1, 0.1]}, "the_cell's_lowest_and_highest_optical_vibration_per_cm": {"PBEsol": [96, 849]}, "gap_eV": {"r²SCAN+rVV10": 2.6, "PBEsol": 2.2, "LDA": 2.07, "HSE06": 3.66, "dielectric-dependent hybrid": 3.76}, "dielectric-dependent_hybrid's_share_of_exact_exchange": 0.176, "space_group": {"r²SCAN+rVV10": "Cm, with a polar distortion", "PBEsol": "Cm, with a polar distortion", "LDA": "Cm, with a polar distortion"}, "a_b_c_A": {"r²SCAN+rVV10": [4.027, 3.998, 3.998], "PBEsol": [4.02, 3.987, 3.987], "LDA": [3.976, 3.95, 3.95]}, "angles_deg": {"r²SCAN+rVV10": [90.0, 89.9, 90.1], "PBEsol": [90.0, 89.9, 90.1], "LDA": [89.9, 89.9, 90.1]}, "volume_per_formula_unit_A3": {"r²SCAN+rVV10": 64.36, "PBEsol": 63.92, "LDA": 62.05}, "mean_polar_shift_of_Ti_along_a_b_c_A": {"r²SCAN+rVV10": [-0.137, 0.089, -0.089], "PBEsol": [-0.138, 0.085, -0.085], "LDA": [-0.118, 0.07, -0.07]}, "polarisation_of_the_ions'_shifts_by_formal_charges_uC_per_cm2": {"r²SCAN+rVV10": 18.5, "PBEsol": 18.6, "LDA": 15.8}, "mean_angle_at_the_anions_that_join_octahedra_deg": {"r²SCAN+rVV10": 173.4, "PBEsol": 173.3, "LDA": 174.2}, "what_explains_them_in_r²SCAN+rVV10": {"by_element": {"K": {"mean_bond_A": 2.846, "shortest_bond_A": 2.807, "coordination": 12.0, "largest_shift_A": 0.07, "mean_PBEsol_born_charge_along_a_b_c_e": [1.19, 1.19, 1.19]}, "Ba": {"mean_bond_A": 2.824, "shortest_bond_A": 2.715, "coordination": 11.8, "largest_shift_A": 0.12, "mean_PBEsol_born_charge_along_a_b_c_e": [2.82, 2.75, 2.75]}, "Ti": {"mean_bond_A": 1.943, "shortest_bond_A": 1.819, "coordination": 5.0, "largest_shift_A": 0.23, "mean_PBEsol_born_charge_along_a_b_c_e": [5.83, 6.35, 6.35]}, "Ta": {"mean_bond_A": 1.992, "shortest_bond_A": 1.971, "coordination": 6.0, "largest_shift_A": 0.05, "mean_PBEsol_born_charge_along_a_b_c_e": [7.79, 8.08, 8.08]}, "O": {"largest_shift_A": 0.06, "mean_PBEsol_born_charge_along_a_b_c_e": [-2.91, -3.05, -3.05]}}, "framework's_bonds": {"ideal": 48, "lost": 0, "new": 0}, "valence_edge": {"over_the_mean_potential_at_the_oxygen_cores_eV": 122.2, "elements'_shares": {"O": 0.99}}, "conduction_edge": {"over_the_mean_potential_at_the_oxygen_cores_eV": 124.8, "elements'_shares": {"Ti": 0.57, "Ta": 0.33, "O": 0.09}}}, "changes": {"from": "perovskite BaTiO₃, stress-free", "1000 over the mean static permittivity": {"r²SCAN+rVV10": -3.8, "PBEsol": -2.0, "LDA": 4.3, "methods_agree_on_the_sign": "no"}, "the permittivity between fields of ±1 MV/cm along the most polarisable axis": {"r²SCAN+rVV10": 17.0, "PBEsol": 8.0, "LDA": -80.0, "methods_agree_on_the_sign": "no"}, "the gap, in eV": {"r²SCAN+rVV10": -0.15, "PBEsol": -0.12, "LDA": -0.06, "HSE06": -0.21, "dielectric-dependent hybrid": -0.12, "methods_agree_on_the_sign": "yes"}}, "r²SCAN+rVV10_structure": {"cell_A": [[8.054, -0.009, 0.009], [-0.009, 7.995, 0.003], [0.009, 0.003, 7.995]], "fractional_positions": {"K": "0.9962 0.9975 0.0025; 0.4962 0.9975 0.0025", "Ba": "0.9969 0.9953 0.4915; 0.9969 0.5085 0.0047; 0.9971 0.5071 0.4929; 0.4969 0.9953 0.4915; 0.4969 0.5085 0.0047; 0.4971 0.5071 0.4929", "Ti": "0.2356 0.2553 0.2454; 0.2409 0.7657 0.2343; 0.2356 0.7546 0.7447; 0.7356 0.2553 0.2454; 0.7409 0.7657 0.2343; 0.7356 0.7546 0.7447", "Ta": "0.2485 0.2465 0.7535; 0.7485 0.2465 0.7535", "O": "0.2523 0.2509 0.9999; 0.0099 0.2485 0.2522; 0.2531 0.9958 0.2545; 0.2526 0.2475 0.5037; 0.0015 0.2500 0.7500; 0.2523 0.0001 0.7491; 0.2531 0.7455 0.0042; 0.0082 0.7473 0.2527; 0.2535 0.4907 0.2511; 0.2535 0.7489 0.5093; 0.0099 0.7478 0.7515; 0.2526 0.4963 0.7525; 0.7523 0.2509 0.9999; 0.5099 0.2485 0.2522; 0.7531 0.9958 0.2545; 0.7526 0.2475 0.5037; 0.5015 0.2500 0.7500; 0.7523 0.0001 0.7491; 0.7531 0.7455 0.0042; 0.5082 0.7473 0.2527; 0.7535 0.4907 0.2511; 0.7535 0.7489 0.5093; 0.5099 0.7478 0.7515; 0.7526 0.4963 0.7525"}}, "notes_on_the_results": {"doubts": ["In the LDA a field of 1 MV/cm seems to switch the cell to another polarisation or form, which may even lie slightly lower, so the permittivity between the fields includes that jump, and may not be reversible.", "In r²SCAN+rVV10, PBEsol and the LDA the cell is polar, so its permittivity may be a frozen ferroelectric's, and far from that at room temperature."]}, "run_times": ["a search with the learned potential PET-MAD, 3 runs (20 to 40 atoms): 81 to 193 s each on 16 vCPUs (AMD EPYC, Intel Xeon).", "PBEsol relaxation in VASP, 4 runs (40 atoms): 402 to 697 s each on 32 vCPUs (AMD EPYC).", "PBEsol forces on displaced atoms in VASP, 4 runs (40 atoms): 1,726 to 2,147 s each on 32 vCPUs (AMD EPYC).", "r²SCAN+rVV10 relaxation in VASP (40 atoms): 1,963 s on 32 vCPUs (AMD EPYC).", "PBEsol permittivity and Born charges by perturbation theory in VASP, 2 runs (40 atoms): 1,778 to 2,469 s each on 32 vCPUs (AMD EPYC, Intel Xeon).", "r²SCAN+rVV10 forces on displaced atoms in VASP, 3 runs (40 atoms): 1,403 to 1,836 s each on 32 vCPUs (AMD EPYC, Intel Xeon).", "r²SCAN+rVV10 relaxation under constant forces in VASP, 2 runs (40 atoms): 1,625 to 1,695 s each on 32 vCPUs (AMD EPYC).", "r²SCAN+rVV10 levels on a fine mesh in VASP (40 atoms): 2,066 s on 32 vCPUs (AMD EPYC).", "PBEsol relaxation under constant forces in VASP, 2 runs (40 atoms): 447 to 528 s each on 32 vCPUs (AMD EPYC, Intel Xeon).", "PBEsol levels on a fine mesh in VASP, 2 runs (40 atoms): 889 to 922 s each on 32 vCPUs (AMD EPYC).", "LDA relaxation in VASP (40 atoms): 783 s on 32 vCPUs (AMD EPYC).", "LDA forces on displaced atoms in VASP, 2 runs (40 atoms): 1,031 to 1,109 s each on 32 vCPUs (AMD EPYC).", "LDA permittivity and Born charges by perturbation theory in VASP (40 atoms): 1,974 s on 32 vCPUs (AMD EPYC).", "LDA relaxation under constant forces in VASP, 2 runs (40 atoms): 558 to 1,137 s each on 32 vCPUs (AMD EPYC).", "LDA levels on a fine mesh in VASP (40 atoms): 995 s on 32 vCPUs (AMD EPYC).", "HSE06 single point in VASP, 3 runs (20 to 40 atoms): 410 to 2,223 s each on 32 vCPUs (AMD EPYC).", "dielectric-dependent hybrid single point in VASP (40 atoms): 1,529 s on 32 vCPUs (AMD EPYC).", "PBEsol relaxation in VASP, 6 runs (20 atoms): 166 to 516 s each on 16 vCPUs (AMD EPYC, Intel Xeon).", "PBEsol forces on displaced atoms in VASP, 3 runs (20 atoms): 520 to 845 s each on 16 vCPUs (AMD EPYC).", "r²SCAN+rVV10 relaxation in VASP, 2 runs (20 atoms): 527 to 628 s each on 16 vCPUs (AMD EPYC, Intel Xeon).", "PBEsol permittivity and Born charges by perturbation theory in VASP, 2 runs (20 atoms): 509 to 1,120 s each on 16 vCPUs (AMD EPYC, Intel Xeon).", "r²SCAN+rVV10 forces on displaced atoms in VASP, 4 runs (20 atoms): 503 to 859 s each on 16 vCPUs (AMD EPYC, Intel Xeon).", "LDA relaxation in VASP, 2 runs (20 atoms): 174 to 279 s each on 16 vCPUs (AMD EPYC, Intel Xeon).", "LDA forces on displaced atoms in VASP, 3 runs (20 atoms): 144 to 547 s each on 16 vCPUs (AMD EPYC).", "PBEsol levels on a fine mesh in VASP, 2 runs (20 atoms): 189 to 291 s each on 16 vCPUs (AMD EPYC)."]}